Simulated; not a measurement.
{"formula": "K3GaO3", "space_group": "C2/m", "property": "band gap", "method": {"name": "HSE06, without phonons or spin–orbit coupling, but for the values that name the coupling", "program": "dft"}, "notes": ["Coordinates of k are in the reciprocal axes of the conventional cell."], "values": {"band_gap_eV": 4.33, "gap_type": "direct", "valence_top_at": "Γ", "conduction_bottom_at": "Γ", "least_direct_gap_eV": 4.33, "band_gap_with_spin_orbit_eV": 4.33}, "structure": {"cell": {"a": 7.108, "b": 11.042, "c": 6.453, "beta": 101.98}, "sites": [["K", "4g", 0, 0.1918, 0], ["K", "4h", 0, 0.2593, 0.5], ["K", "4i", 0.3735, 0, 0.1481], ["Ga", "4i", 0.1706, 0, 0.6471], ["O", "4i", 0.0978, 0, 0.3427], ["O", "8j", 0.2074, 0.3632, 0.2342]], "relaxed_in": "r²SCAN", "starting_structure": "a calculated one from the Materials Project"}, "ground_state": {"method": "r²SCAN", "program": "dft", "energy_above_hull_meV_per_atom": 0, "band_gap_eV": 3.33, "magnetic_order": "none"}, "notes_on_the_results": {"notes": ["The valence bands are as high at the zone-boundary point k = (0, 1, 0), to within 0.01 eV.", "Spin–orbit coupling doesn't change the gap in r²SCAN on this structure, and so is taken not to change HSE06's."], "on_the_method": {"known_error": "In our tests on crystals other than halides to which it gave 4 to 6 eV, HSE06 missed 14 measured band gaps by 0.4 eV on average, nearly always too narrow, and 28 edges of absorption by as much, either way."}}, "run_times": {"this_property": ["HSE06 single point with band energies (14 atoms, 3×3×3 k-mesh, bands at 5 k-points): 17 s on 16 vCPUs (AMD EPYC).", "r²SCAN+SOC single point with band energies (14 atoms, 36 k-points, with a search for the band edges over many further k-points): 15 s on 16 vCPUs (AMD EPYC).", "Together these used 8.5 vCPU-minutes.", "Of these, the runs added for a study of the band edges with spin–orbit coupling (methods run: r²SCAN+SOC) used 4.0 vCPU-minutes.", "A calculation may also rest on runs that weren't added for it."]}}